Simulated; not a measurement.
{"material": "amorphous Si₀.₉Sn₀.₁O₂ on GaN", "family": "amorphous insulators on GaN and silicon carbide", "design": {"channel": "GaN", "host": "Si", "guest": "Sn", "share": 0.1, "nitrogen": 0}, "what": "one periodic stack of amorphous Si₀.₉Sn₀.₁O₂ and GaN(0001), with two interfaces", "formula": "Ga120Sn4H18N120O89Si36", "method": "Quenched from the melt with the learned potential PET-MAD, and partly relaxed in r²SCAN with the channel's inner planes held. The barriers use this stack's line-up, HSE06 edges for the channel, and dielectric-dependent PBE0 edges for the vibrating glass. The channel is two mirrored halves, whose backs are capped with hydrogen and face each other across a gap.", "check_against_measurements": {"summary": "Barriers for holes were compared with 18 photoemission values from three groups, mostly of simple oxides on GaN. A change of insulator within one group's values was 0.63 eV off, against 1.03 eV for predicting no change, but among the metal oxides alone it was hardly better than predicting no change. Barriers for electrons failed the same check (1.6 eV off, no better than no change), and oxynitrides, the interface's own dipole and the other properties are unchecked.", "properties": {"barrier for holes": {"bar": "missed, with an error in a change of 0.63 eV, where 0.5 was allowed and predicting no change gives 1.03", "least_change_taken_as_resolved": "0.65 eV"}}, "failed": {"barrier for electrons": "an error in a change of 1.63 eV, against a bar of 0.50 and 1.60 for predicting no change"}}, "known_limit": "Against 12 measured cases on GaN and SiC, ten of this method's conduction edges were within about 0.8 eV, as often high as low. MgO's was about 3 eV too low, and that of an oxide of Al and Ti 1.5 eV too high. So a change in the barrier for electrons between insulators was no better than predicting none.", "caveats": ["By our own rule, a cell is partly crystallised if its cations' strongest Bragg peak is over half a perfect crystal's. Glassy ones have 0.15 to 0.4 of it, and some lie between.", "The hybrid's gaps of these glasses can miss those of real films by about 2 eV either way. Silica's is 9.9 eV against a measured 8.9 (Afanas'ev and Stesmans, 2000), and MgO's barriers on GaN are 2.3 eV for holes and 0.1 for electrons, against a measured 1.2 and 2.8 (Supardan and colleagues, 2019)."], "against_photoemission": "This very pair wasn't compared. In the check's SiO₂ on GaN, the barrier for holes is within 0.1 eV of the median of 2 series of measurements (whose values span 1.2 eV). This design may miss by another amount.", "quench_ps": 13.8, "partly_crystallised": false, "strongest_bragg_peak_of_the_cations": 0.316, "barriers_ev": {"electrons": null, "holes": null}, "r2scan_gap_at_one_k_point_ev": 0.165, "largest_force_left_ev_angstrom": 0.155, "structure_from_learned_potential": {"lattice_angstrom": [[9.567, 5.524, 0.0], [-9.567, 5.524, 0.0], [0.0, 0.0, 46.418]], "sites_fractional": [["Ga", 0.0022, 0.5027, 0.6076], ["Ga", 0.1516, 0.8176, 0.604], ["Ga", 0.9842, 0.9796, 0.6036], ["Ga", 0.153, 0.3224, 0.6035], ["Ga", 0.3307, 0.6647, 0.6035], ["Ga", 0.3179, 0.1513, 0.6081], ["Ga", 0.4896, 0.4955, 0.6063], ["Ga", 0.6602, 0.8291, 0.6057], ["Ga", 0.4947, 0.9981, 0.6041], ["Ga", 0.6669, 0.333, 0.6091], ["Ga", 0.8319, 0.6736, 0.5998], ["Ga", 0.8277, 0.1658, 0.6038], ["N", 0.1647, 0.6613, 0.5896], ["N", 0.3225, 0.9901, 0.5915], ["N", 0.1554, 0.1539, 0.5913], ["N", 0.3232, 0.4923, 0.5905], ["N", 0.4994, 0.8326, 0.5893], ["N", 0.4916, 0.3251, 0.5946], ["N", 0.655, 0.6608, 0.5903], ["N", 0.8267, 0.9948, 0.5909], ["N", 0.6599, 0.168, 0.5908], ["N", 0.8309, 0.4996, 0.5922], ["N", 0.0027, 0.8329, 0.5859], ["N", 0.9909, 0.3308, 0.5896], ["Ga", 0.166, 0.6657, 0.5486], ["Ga", 0.3313, 0.9985, 0.5496], ["Ga", 0.1656, 0.1644, 0.5494], ["Ga", 0.3322, 0.4993, 0.549], ["Ga", 0.5004, 0.8336, 0.5485], ["Ga", 0.4992, 0.3318, 0.5509], ["Ga", 0.6639, 0.6662, 0.5486], ["Ga", 0.8325, 0.9992, 0.549], ["Ga", 0.6656, 0.1674, 0.5493], ["Ga", 0.8335, 0.4984, 0.5498], ["Ga", 0.0016, 0.8344, 0.5461], ["Ga", 0.999, 0.3336, 0.5487], ["N", 0.0, 0.5, 0.5347], ["N", 0.1667, 0.8333, 0.5347], ["N", 0.0, 0.0, 0.5347], ["N", 0.1667, 0.3333, 0.5347], ["N", 0.3333, 0.6667, 0.5347], ["N", 0.3333, 0.1667, 0.5347], ["N", 0.5, 0.5, 0.5347], ["N", 0.6667, 0.8333, 0.5347], ["N", 0.5, 0.0, 0.5347], ["N", 0.6667, 0.3333, 0.5347], ["N", 0.8333, 0.6667, 0.5347], ["N", 0.8333, 0.1667, 0.5347], ["Ga", 0.0, 0.5, 0.4925], ["Ga", 0.1667, 0.8333, 0.4925], ["Ga", 0.0, 0.0, 0.4925], ["Ga", 0.1667, 0.3333, 0.4925], ["Ga", 0.3333, 0.6667, 0.4925], ["Ga", 0.3333, 0.1667, 0.4925], ["Ga", 0.5, 0.5, 0.4925], ["Ga", 0.6667, 0.8333, 0.4925], ["Ga", 0.5, 0.0, 0.4925], ["Ga", 0.6667, 0.3333, 0.4925], ["Ga", 0.8333, 0.6667, 0.4925], ["Ga", 0.8333, 0.1667, 0.4925], ["N", 0.1667, 0.6667, 0.4788], ["N", 0.3333, 1.0, 0.4788], ["N", 0.1667, 0.1667, 0.4788], ["N", 0.3333, 0.5, 0.4788], ["N", 0.5, 0.8333, 0.4788], ["N", 0.5, 0.3333, 0.4788], ["N", 0.6667, 0.6667, 0.4788], ["N", 0.8333, 1.0, 0.4788], ["N", 0.6667, 0.1667, 0.4788], ["N", 0.8333, 0.5, 0.4788], ["N", 0.0, 0.8333, 0.4788], ["N", 1.0, 0.3333, 0.4788], ["Ga", 0.1667, 0.6667, 0.4366], ["Ga", 0.3333, 1.0, 0.4366], ["Ga", 0.1667, 0.1667, 0.4366], ["Ga", 0.3333, 0.5, 0.4366], ["Ga", 0.5, 0.8333, 0.4366], ["Ga", 0.5, 0.3333, 0.4366], ["Ga", 0.6667, 0.6667, 0.4366], ["Ga", 0.8333, 1.0, 0.4366], ["Ga", 0.6667, 0.1667, 0.4366], ["Ga", 0.8333, 0.5, 0.4366], ["Ga", 0.0, 0.8333, 0.4366], ["Ga", 1.0, 0.3333, 0.4366], ["N", 0.0, 0.5, 0.4228], ["N", 0.1667, 0.8333, 0.4228], ["N", 0.0, 0.0, 0.4228], ["N", 0.1667, 0.3333, 0.4228], ["N", 0.3333, 0.6667, 0.4228], ["N", 0.3333, 0.1667, 0.4228], ["N", 0.5, 0.5, 0.4228], ["N", 0.6667, 0.8333, 0.4228], ["N", 0.5, 0.0, 0.4228], ["N", 0.6667, 0.3333, 0.4228], ["N", 0.8333, 0.6667, 0.4228], ["N", 0.8333, 0.1667, 0.4228], ["Ga", 0.0, 0.5, 0.3806], ["Ga", 0.1667, 0.8333, 0.3806], ["Ga", 0.0, 0.0, 0.3806], ["Ga", 0.1667, 0.3333, 0.3806], ["Ga", 0.3333, 0.6667, 0.3806], ["Ga", 0.3333, 0.1667, 0.3806], ["Ga", 0.5, 0.5, 0.3806], ["Ga", 0.6667, 0.8333, 0.3806], ["Ga", 0.5, 0.0, 0.3806], ["Ga", 0.6667, 0.3333, 0.3806], ["Ga", 0.8333, 0.6667, 0.3806], ["Ga", 0.8333, 0.1667, 0.3806], ["N", 0.1667, 0.6667, 0.3669], ["N", 0.3333, 1.0, 0.3669], ["N", 0.1667, 0.1667, 0.3669], ["N", 0.3333, 0.5, 0.3669], ["N", 0.5, 0.8333, 0.3669], ["N", 0.5, 0.3333, 0.3669], ["N", 0.6667, 0.6667, 0.3669], ["N", 0.8333, 1.0, 0.3669], ["N", 0.6667, 0.1667, 0.3669], ["N", 0.8333, 0.5, 0.3669], ["N", 0.0, 0.8333, 0.3669], ["N", 1.0, 0.3333, 0.3669], ["H", 0.3333, 1.0, 0.3449], ["H", 0.1667, 0.1667, 0.3449], ["H", 0.3333, 0.5, 0.3449], ["H", 0.5, 0.8333, 0.3449], ["H", 0.6667, 0.6667, 0.3449], ["H", 0.6667, 0.1667, 0.3449], ["H", 0.8333, 0.5, 0.3449], ["H", 0.0, 0.8333, 0.3449], ["H", 1.0, 0.3333, 0.3449], ["Ga", 0.0035, 0.5072, 0.0022], ["Ga", 0.1729, 0.8435, 0.0015], ["Ga", 0.002, 0.0045, 0.0014], ["Ga", 0.1704, 0.3369, 0.0006], ["Ga", 0.3342, 0.6727, 0.0009], ["Ga", 0.3389, 0.1706, 0.0027], ["Ga", 0.5036, 0.5023, 0.9989], ["Ga", 0.6764, 0.8353, 0.9966], ["Ga", 0.5094, 0.0003, 0.9956], ["Ga", 0.6759, 0.3383, 0.9993], ["Ga", 0.8376, 0.6716, 0.0007], ["Ga", 0.841, 0.1726, 0.9974], ["N", 0.1676, 0.6737, 0.0154], ["N", 0.3475, 0.0066, 0.0139], ["N", 0.1715, 0.1712, 0.0155], ["N", 0.3383, 0.5069, 0.0137], ["N", 0.5087, 0.8359, 0.012], ["N", 0.5076, 0.3371, 0.0136], ["N", 0.668, 0.6675, 0.0132], ["N", 0.8349, 0.0043, 0.0132], ["N", 0.6721, 0.1685, 0.0119], ["N", 0.8372, 0.5041, 0.0153], ["N", 0.0022, 0.8372, 0.0149], ["N", 0.0051, 0.34, 0.0136], ["Ga", 0.1666, 0.6675, 0.0566], ["Ga", 0.3365, 0.0009, 0.0557], ["Ga", 0.167, 0.1671, 0.0565], ["Ga", 0.3344, 0.5011, 0.0556], ["Ga", 0.5024, 0.8347, 0.0545], ["Ga", 0.5019, 0.3345, 0.0557], ["Ga", 0.6665, 0.6671, 0.0552], ["Ga", 0.8327, 0.0004, 0.0551], ["Ga", 0.6671, 0.1663, 0.0544], ["Ga", 0.8335, 0.5004, 0.0564], ["Ga", 0.0, 0.8335, 0.0562], ["Ga", 0.0002, 0.3335, 0.0556], ["N", 0.0, 0.5, 0.0697], ["N", 0.1667, 0.8333, 0.0697], ["N", 0.0, 0.0, 0.0697], ["N", 0.1667, 0.3333, 0.0697], ["N", 0.3333, 0.6667, 0.0697], ["N", 0.3333, 0.1667, 0.0697], ["N", 0.5, 0.5, 0.0697], ["N", 0.6667, 0.8333, 0.0697], ["N", 0.5, 0.0, 0.0697], ["N", 0.6667, 0.3333, 0.0697], ["N", 0.8333, 0.6667, 0.0697], ["N", 0.8333, 0.1667, 0.0697], ["Ga", 0.0, 0.5, 0.1119], ["Ga", 0.1667, 0.8333, 0.1119], ["Ga", 0.0, 0.0, 0.1119], ["Ga", 0.1667, 0.3333, 0.1119], ["Ga", 0.3333, 0.6667, 0.1119], ["Ga", 0.3333, 0.1667, 0.1119], ["Ga", 0.5, 0.5, 0.1119], ["Ga", 0.6667, 0.8333, 0.1119], ["Ga", 0.5, 0.0, 0.1119], ["Ga", 0.6667, 0.3333, 0.1119], ["Ga", 0.8333, 0.6667, 0.1119], ["Ga", 0.8333, 0.1667, 0.1119], ["N", 0.1667, 0.6667, 0.1257], ["N", 0.3333, 1.0, 0.1257], ["N", 0.1667, 0.1667, 0.1257], ["N", 0.3333, 0.5, 0.1257], ["N", 0.5, 0.8333, 0.1257], ["N", 0.5, 0.3333, 0.1257], ["N", 0.6667, 0.6667, 0.1257], ["N", 0.8333, 1.0, 0.1257], ["N", 0.6667, 0.1667, 0.1257], ["N", 0.8333, 0.5, 0.1257], ["N", 0.0, 0.8333, 0.1257], ["N", 1.0, 0.3333, 0.1257], ["Ga", 0.1667, 0.6667, 0.1679], ["Ga", 0.3333, 1.0, 0.1679], ["Ga", 0.1667, 0.1667, 0.1679], ["Ga", 0.3333, 0.5, 0.1679], ["Ga", 0.5, 0.8333, 0.1679], ["Ga", 0.5, 0.3333, 0.1679], ["Ga", 0.6667, 0.6667, 0.1679], ["Ga", 0.8333, 1.0, 0.1679], ["Ga", 0.6667, 0.1667, 0.1679], ["Ga", 0.8333, 0.5, 0.1679], ["Ga", 0.0, 0.8333, 0.1679], ["Ga", 1.0, 0.3333, 0.1679], ["N", 0.0, 0.5, 0.1816], ["N", 0.1667, 0.8333, 0.1816], ["N", 0.0, 0.0, 0.1816], ["N", 0.1667, 0.3333, 0.1816], ["N", 0.3333, 0.6667, 0.1816], ["N", 0.3333, 0.1667, 0.1816], ["N", 0.5, 0.5, 0.1816], ["N", 0.6667, 0.8333, 0.1816], ["N", 0.5, 0.0, 0.1816], ["N", 0.6667, 0.3333, 0.1816], ["N", 0.8333, 0.6667, 0.1816], ["N", 0.8333, 0.1667, 0.1816], ["Ga", 0.0, 0.5, 0.2238], ["Ga", 0.1667, 0.8333, 0.2238], ["Ga", 0.0, 0.0, 0.2238], ["Ga", 0.1667, 0.3333, 0.2238], ["Ga", 0.3333, 0.6667, 0.2238], ["Ga", 0.3333, 0.1667, 0.2238], ["Ga", 0.5, 0.5, 0.2238], ["Ga", 0.6667, 0.8333, 0.2238], ["Ga", 0.5, 0.0, 0.2238], ["Ga", 0.6667, 0.3333, 0.2238], ["Ga", 0.8333, 0.6667, 0.2238], ["Ga", 0.8333, 0.1667, 0.2238], ["N", 0.1667, 0.6667, 0.2376], ["N", 0.3333, 1.0, 0.2376], ["N", 0.1667, 0.1667, 0.2376], ["N", 0.3333, 0.5, 0.2376], ["N", 0.5, 0.8333, 0.2376], ["N", 0.5, 0.3333, 0.2376], ["N", 0.6667, 0.6667, 0.2376], ["N", 0.8333, 1.0, 0.2376], ["N", 0.6667, 0.1667, 0.2376], ["N", 0.8333, 0.5, 0.2376], ["N", 0.0, 0.8333, 0.2376], ["N", 1.0, 0.3333, 0.2376], ["H", 0.3333, 1.0, 0.2596], ["H", 0.1667, 0.1667, 0.2596], ["H", 0.3333, 0.5, 0.2596], ["H", 0.5, 0.8333, 0.2596], ["H", 0.6667, 0.6667, 0.2596], ["H", 0.6667, 0.1667, 0.2596], ["H", 0.8333, 0.5, 0.2596], ["H", 0.0, 0.8333, 0.2596], ["H", 1.0, 0.3333, 0.2596], ["Si", 0.1625, 0.1756, 0.904], ["Si", 0.848, 0.9272, 0.7481], ["O", 0.29, 0.0115, 0.7758], ["O", 0.8639, 0.5708, 0.7573], ["O", 0.9276, 0.3416, 0.9101], ["O", 0.3611, 0.3161, 0.6742], ["O", 0.8778, 0.8208, 0.8362], ["O", 0.7313, 0.5933, 0.8038], ["O", 0.8489, 0.9163, 0.9052], ["O", 0.1935, 0.5122, 0.7781], ["Si", 0.436, 0.1563, 0.7804], ["Si", 0.5792, 0.9699, 0.9249], ["O", 0.4196, 0.2424, 0.8076], ["Si", 0.893, 0.1951, 0.9261], ["O", 0.7416, 0.9835, 0.7515], ["O", 0.1982, 0.5867, 0.8315], ["Si", 0.7145, 0.8072, 0.9252], ["O", 0.2023, 0.346, 0.9621], ["O", 0.8631, 0.5119, 0.6985], ["O", 0.8992, 0.1205, 0.7985], ["O", 0.5041, 0.5556, 0.6997], ["Si", 0.2563, 0.6447, 0.7994], ["O", 0.1491, 0.7513, 0.9221], ["O", 0.0066, 0.0438, 0.758], ["O", 0.8246, 0.7955, 0.7678], ["O", 0.6067, 0.3465, 0.6997], ["O", 0.0228, 0.3284, 0.8296], ["Si", 0.7733, 0.0218, 0.6625], ["O", 0.9651, 0.7601, 0.8863], ["O", 0.6954, 0.6617, 0.9114], ["O", 0.3071, 0.3114, 0.9142], ["Si", 0.7633, 0.63, 0.7693], ["O", 0.9974, 0.3195, 0.6884], ["O", 0.6202, 0.9443, 0.8185], ["O", 0.3627, 0.8541, 0.7415], ["O", 0.4461, 0.8304, 0.6904], ["O", 0.2352, 0.8505, 0.8698], ["Si", 0.2433, 0.8596, 0.7619], ["O", 0.1181, 0.8108, 0.7391], ["O", 0.0319, 0.018, 0.963], ["O", 0.7332, 0.5751, 0.8616], ["O", 0.841, 0.6499, 0.962], ["Si", 0.0354, 0.1153, 0.7884], ["O", 0.441, 0.7934, 0.8577], ["O", 0.5454, 0.998, 0.957], ["O", 0.8058, 0.1495, 0.642], ["O", 0.8633, 0.8083, 0.6304], ["Si", 0.5952, 0.0769, 0.8215], ["O", 0.484, 0.54, 0.6434], ["O", 0.6074, 0.7027, 0.8365], ["Si", 0.9816, 0.9653, 0.6895], ["O", 0.0233, 0.1775, 0.9127], ["O", 0.0289, 0.7083, 0.6347], ["O", 0.0763, 0.5463, 0.7249], ["Si", 0.9064, 0.5035, 0.7315], ["O", 0.896, 0.2003, 0.9602], ["O", 0.6387, 0.872, 0.6457], ["O", 0.5341, 0.7369, 0.7388], ["O", 0.0032, 0.836, 0.6793], ["Si", 0.3323, 0.3389, 0.9491], ["Si", 0.8406, 0.5166, 0.9487], ["Si", 0.7354, 0.6697, 0.834], ["O", 0.8269, 0.5219, 0.9137], ["O", 0.4768, 0.2426, 0.7504], ["Si", 0.1707, 0.4382, 0.8432], ["O", 0.1832, 0.2686, 0.7854], ["O", 0.1975, 0.906, 0.9642], ["O", 0.4804, 0.4607, 0.9599], ["Si", 0.2817, 0.1504, 0.6772], ["O", 0.6988, 0.3434, 0.648], ["O", 0.7301, 0.3667, 0.9613], ["Si", 0.5136, 0.2022, 0.7182], ["O", 0.2593, 0.4875, 0.6773], ["O", 0.8711, 0.8999, 0.715], ["O", 0.736, 0.0893, 0.9151], ["O", 0.4227, 0.7088, 0.8021], ["O", 0.1237, 0.2838, 0.6414], ["O", 0.2592, 0.085, 0.6448], ["O", 0.1548, 0.4132, 0.8771], ["Si", 0.4054, 0.9115, 0.8696], ["Si", 0.7992, 0.6258, 0.8938], ["O", 0.1346, 0.0962, 0.6943], ["O", 0.5512, 0.1158, 0.7913], ["Si", 0.4757, 0.8499, 0.6562], ["Si", 0.4009, 0.4772, 0.6732], ["Si", 0.1683, 0.0211, 0.9512], ["O", 0.3561, 0.7124, 0.6409], ["O", 0.1091, 0.3225, 0.7378], ["Si", 0.5123, 0.5862, 0.7339], ["O", 0.0559, 0.4819, 0.6432], ["O", 0.7318, 0.8283, 0.9596], ["Si", 0.1686, 0.6474, 0.9438], ["O", 0.3132, 0.1803, 0.9611], ["O", 0.5786, 0.8236, 0.9182], ["Sn", 0.2144, 0.7701, 0.7039], ["O", 0.7488, 0.2042, 0.83], ["O", 0.4744, 0.0393, 0.846], ["O", 0.298, 0.7124, 0.9647], ["O", 0.9119, 0.0063, 0.6631], ["Si", 0.2223, 0.3986, 0.7629], ["O", 0.4829, 0.9884, 0.6431], ["O", 0.3748, 0.4638, 0.7505], ["O", 0.6327, 0.5603, 0.7478], ["Si", 0.7285, 0.4392, 0.6763], ["Si", 0.0141, 0.3701, 0.7211], ["Sn", 0.9371, 0.9559, 0.8674], ["Si", 0.1066, 0.3932, 0.6616], ["Si", 0.0725, 0.4638, 0.8979], ["O", 0.1508, 0.1323, 0.8689], ["Si", 0.8812, 0.1797, 0.8293], ["O", 0.0878, 0.0563, 0.8152], ["O", 0.3722, 0.1091, 0.6987], ["O", 0.2985, 0.4104, 0.8351], ["Sn", 0.2593, 0.2215, 0.8283], ["O", 0.183, 0.5384, 0.9234], ["O", 0.8715, 0.0815, 0.8556], ["Si", 0.9181, 0.7318, 0.6537], ["O", 0.2103, 0.7546, 0.7895], ["O", 0.87, 0.3408, 0.7371], ["O", 0.7701, 0.5916, 0.6606], ["O", 0.7151, 0.0169, 0.6933], ["Si", 0.1035, 0.7383, 0.8889], ["O", 0.4664, 0.9668, 0.9013], ["O", 0.5847, 0.1126, 0.7252], ["O", 0.1666, 0.0389, 0.9165], ["Si", 0.5244, 0.7845, 0.8294], ["O", 0.0081, 0.5494, 0.9599], ["O", 0.0504, 0.5777, 0.8795], ["Sn", 0.5753, 0.929, 0.7259]]}, "structure_after_r2scan": {"lattice_angstrom": [[9.567, 5.524, 0.0], [-9.567, 5.524, 0.0], [0.0, 0.0, 46.418]], "sites_fractional": [["Ga", 0.0035, 0.4996, 0.6064], ["Ga", 0.1536, 0.8184, 0.6035], ["Ga", 0.9869, 0.9798, 0.6022], ["Ga", 0.1553, 0.3221, 0.6034], ["Ga", 0.3303, 0.6635, 0.6022], ["Ga", 0.3215, 0.1552, 0.6081], ["Ga", 0.4876, 0.4926, 0.6063], ["Ga", 0.6593, 0.829, 0.6039], ["Ga", 0.4943, 0.9998, 0.6033], ["Ga", 0.6675, 0.333, 0.6084], ["Ga", 0.8296, 0.6729, 0.5996], ["Ga", 0.8275, 0.1637, 0.6037], ["N", 0.1643, 0.6608, 0.5894], ["N", 0.3225, 0.9922, 0.5918], ["N", 0.1571, 0.1543, 0.5916], ["N", 0.3243, 0.492, 0.5905], ["N", 0.4985, 0.8335, 0.5893], ["N", 0.4938, 0.3259, 0.5943], ["N", 0.6534, 0.6596, 0.5908], ["N", 0.8272, 0.9935, 0.5908], ["N", 0.6615, 0.1677, 0.591], ["N", 0.8328, 0.501, 0.5928], ["N", 0.0016, 0.8296, 0.5858], ["N", 0.9921, 0.3288, 0.59], ["Ga", 0.1659, 0.6658, 0.5481], ["Ga", 0.3311, 0.9991, 0.5493], ["Ga", 0.1662, 0.165, 0.5491], ["Ga", 0.3324, 0.499, 0.5486], ["Ga", 0.5, 0.8338, 0.5479], ["Ga", 0.4994, 0.3318, 0.5504], ["Ga", 0.6635, 0.6656, 0.5483], ["Ga", 0.8326, 0.9995, 0.5484], ["Ga", 0.6659, 0.1675, 0.549], ["Ga", 0.8337, 0.4987, 0.5495], ["Ga", 0.0015, 0.8338, 0.5458], ["Ga", 0.9992, 0.3334, 0.5486], ["N", 0.0, 0.5, 0.5347], ["N", 0.1667, 0.8333, 0.5347], ["N", 0.0, 0.0, 0.5347], ["N", 0.1667, 0.3333, 0.5347], ["N", 0.3333, 0.6667, 0.5347], ["N", 0.3333, 0.1667, 0.5347], ["N", 0.5, 0.5, 0.5347], ["N", 0.6667, 0.8333, 0.5347], ["N", 0.5, 0.0, 0.5347], ["N", 0.6667, 0.3333, 0.5347], ["N", 0.8333, 0.6667, 0.5347], ["N", 0.8333, 0.1667, 0.5347], ["Ga", 0.0, 0.5, 0.4925], ["Ga", 0.1667, 0.8333, 0.4925], ["Ga", 0.0, 0.0, 0.4925], ["Ga", 0.1667, 0.3333, 0.4925], ["Ga", 0.3333, 0.6667, 0.4925], ["Ga", 0.3333, 0.1667, 0.4925], ["Ga", 0.5, 0.5, 0.4925], ["Ga", 0.6667, 0.8333, 0.4925], ["Ga", 0.5, 0.0, 0.4925], ["Ga", 0.6667, 0.3333, 0.4925], ["Ga", 0.8333, 0.6667, 0.4925], ["Ga", 0.8333, 0.1667, 0.4925], ["N", 0.1667, 0.6667, 0.4788], ["N", 0.3333, 1.0, 0.4788], ["N", 0.1667, 0.1667, 0.4788], ["N", 0.3333, 0.5, 0.4788], ["N", 0.5, 0.8333, 0.4788], ["N", 0.5, 0.3333, 0.4788], ["N", 0.6667, 0.6667, 0.4788], ["N", 0.8333, 1.0, 0.4788], ["N", 0.6667, 0.1667, 0.4788], ["N", 0.8333, 0.5, 0.4788], ["N", 0.0, 0.8333, 0.4788], ["N", 1.0, 0.3333, 0.4788], ["Ga", 0.1667, 0.6667, 0.4366], ["Ga", 0.3333, 1.0, 0.4366], ["Ga", 0.1667, 0.1667, 0.4366], ["Ga", 0.3333, 0.5, 0.4366], ["Ga", 0.5, 0.8333, 0.4366], ["Ga", 0.5, 0.3333, 0.4366], ["Ga", 0.6667, 0.6667, 0.4366], ["Ga", 0.8333, 1.0, 0.4366], ["Ga", 0.6667, 0.1667, 0.4366], ["Ga", 0.8333, 0.5, 0.4366], ["Ga", 0.0, 0.8333, 0.4366], ["Ga", 1.0, 0.3333, 0.4366], ["N", 0.0, 0.5, 0.4228], ["N", 0.1667, 0.8333, 0.4228], ["N", 0.0, 0.0, 0.4228], ["N", 0.1667, 0.3333, 0.4228], ["N", 0.3333, 0.6667, 0.4228], ["N", 0.3333, 0.1667, 0.4228], ["N", 0.5, 0.5, 0.4228], ["N", 0.6667, 0.8333, 0.4228], ["N", 0.5, 0.0, 0.4228], ["N", 0.6667, 0.3333, 0.4228], ["N", 0.8333, 0.6667, 0.4228], ["N", 0.8333, 0.1667, 0.4228], ["Ga", 0.0, 0.5, 0.3806], ["Ga", 0.1667, 0.8333, 0.3806], ["Ga", 0.0, 0.0, 0.3806], ["Ga", 0.1667, 0.3333, 0.3806], ["Ga", 0.3333, 0.6667, 0.3806], ["Ga", 0.3333, 0.1667, 0.3806], ["Ga", 0.5, 0.5, 0.3806], ["Ga", 0.6667, 0.8333, 0.3806], ["Ga", 0.5, 0.0, 0.3806], ["Ga", 0.6667, 0.3333, 0.3806], ["Ga", 0.8333, 0.6667, 0.3806], ["Ga", 0.8333, 0.1667, 0.3806], ["N", 0.1667, 0.6667, 0.3669], ["N", 0.3333, 1.0, 0.3669], ["N", 0.1667, 0.1667, 0.3669], ["N", 0.3333, 0.5, 0.3669], ["N", 0.5, 0.8333, 0.3669], ["N", 0.5, 0.3333, 0.3669], ["N", 0.6667, 0.6667, 0.3669], ["N", 0.8333, 1.0, 0.3669], ["N", 0.6667, 0.1667, 0.3669], ["N", 0.8333, 0.5, 0.3669], ["N", 0.0, 0.8333, 0.3669], ["N", 1.0, 0.3333, 0.3669], ["H", 0.3333, 1.0, 0.3449], ["H", 0.1667, 0.1667, 0.3449], ["H", 0.3333, 0.5, 0.3449], ["H", 0.5, 0.8333, 0.3449], ["H", 0.6667, 0.6667, 0.3449], ["H", 0.6667, 0.1667, 0.3449], ["H", 0.8333, 0.5, 0.3449], ["H", 0.0, 0.8333, 0.3449], ["H", 1.0, 0.3333, 0.3449], ["Ga", 0.0047, 0.5084, 0.0026], ["Ga", 0.1733, 0.8446, 0.0017], ["Ga", 0.003, 0.0054, 0.0016], ["Ga", 0.1717, 0.3379, 0.001], ["Ga", 0.3351, 0.6738, 0.0011], ["Ga", 0.3397, 0.1715, 0.003], ["Ga", 0.5043, 0.5033, 0.9995], ["Ga", 0.6768, 0.8363, 0.9973], ["Ga", 0.5103, 0.0017, 0.9963], ["Ga", 0.6768, 0.3392, 0.9995], ["Ga", 0.8385, 0.6726, 0.001], ["Ga", 0.8424, 0.1736, 0.9976], ["N", 0.1686, 0.6751, 0.0153], ["N", 0.348, 0.0075, 0.0139], ["N", 0.1725, 0.1721, 0.0155], ["N", 0.3392, 0.5081, 0.0139], ["N", 0.509, 0.837, 0.0122], ["N", 0.5086, 0.3379, 0.0136], ["N", 0.6692, 0.6686, 0.0134], ["N", 0.8362, 0.0056, 0.0132], ["N", 0.6736, 0.1698, 0.0119], ["N", 0.8384, 0.5051, 0.0153], ["N", 0.0032, 0.8383, 0.0149], ["N", 0.0061, 0.3411, 0.0135], ["Ga", 0.1667, 0.6677, 0.0567], ["Ga", 0.3364, 0.001, 0.0559], ["Ga", 0.1669, 0.1672, 0.0567], ["Ga", 0.3344, 0.5013, 0.0557], ["Ga", 0.5023, 0.8347, 0.0548], ["Ga", 0.502, 0.3346, 0.0558], ["Ga", 0.6666, 0.6672, 0.0554], ["Ga", 0.833, 0.0006, 0.0553], ["Ga", 0.6673, 0.1665, 0.0546], ["Ga", 0.8336, 0.5006, 0.0565], ["Ga", 0.0001, 0.8336, 0.0563], ["Ga", 0.0003, 0.3337, 0.0558], ["N", 0.0, 0.5, 0.0697], ["N", 0.1667, 0.8333, 0.0697], ["N", 0.0, 0.0, 0.0697], ["N", 0.1667, 0.3333, 0.0697], ["N", 0.3333, 0.6667, 0.0697], ["N", 0.3333, 0.1667, 0.0697], ["N", 0.5, 0.5, 0.0697], ["N", 0.6667, 0.8333, 0.0697], ["N", 0.5, 0.0, 0.0697], ["N", 0.6667, 0.3333, 0.0697], ["N", 0.8333, 0.6667, 0.0697], ["N", 0.8333, 0.1667, 0.0697], ["Ga", 0.0, 0.5, 0.1119], ["Ga", 0.1667, 0.8333, 0.1119], ["Ga", 0.0, 0.0, 0.1119], ["Ga", 0.1667, 0.3333, 0.1119], ["Ga", 0.3333, 0.6667, 0.1119], ["Ga", 0.3333, 0.1667, 0.1119], ["Ga", 0.5, 0.5, 0.1119], ["Ga", 0.6667, 0.8333, 0.1119], ["Ga", 0.5, 0.0, 0.1119], ["Ga", 0.6667, 0.3333, 0.1119], ["Ga", 0.8333, 0.6667, 0.1119], ["Ga", 0.8333, 0.1667, 0.1119], ["N", 0.1667, 0.6667, 0.1257], ["N", 0.3333, 1.0, 0.1257], ["N", 0.1667, 0.1667, 0.1257], ["N", 0.3333, 0.5, 0.1257], ["N", 0.5, 0.8333, 0.1257], ["N", 0.5, 0.3333, 0.1257], ["N", 0.6667, 0.6667, 0.1257], ["N", 0.8333, 1.0, 0.1257], ["N", 0.6667, 0.1667, 0.1257], ["N", 0.8333, 0.5, 0.1257], ["N", 0.0, 0.8333, 0.1257], ["N", 1.0, 0.3333, 0.1257], ["Ga", 0.1667, 0.6667, 0.1679], ["Ga", 0.3333, 1.0, 0.1679], ["Ga", 0.1667, 0.1667, 0.1679], ["Ga", 0.3333, 0.5, 0.1679], ["Ga", 0.5, 0.8333, 0.1679], ["Ga", 0.5, 0.3333, 0.1679], ["Ga", 0.6667, 0.6667, 0.1679], ["Ga", 0.8333, 1.0, 0.1679], ["Ga", 0.6667, 0.1667, 0.1679], ["Ga", 0.8333, 0.5, 0.1679], ["Ga", 0.0, 0.8333, 0.1679], ["Ga", 1.0, 0.3333, 0.1679], ["N", 0.0, 0.5, 0.1816], ["N", 0.1667, 0.8333, 0.1816], ["N", 0.0, 0.0, 0.1816], ["N", 0.1667, 0.3333, 0.1816], ["N", 0.3333, 0.6667, 0.1816], ["N", 0.3333, 0.1667, 0.1816], ["N", 0.5, 0.5, 0.1816], ["N", 0.6667, 0.8333, 0.1816], ["N", 0.5, 0.0, 0.1816], ["N", 0.6667, 0.3333, 0.1816], ["N", 0.8333, 0.6667, 0.1816], ["N", 0.8333, 0.1667, 0.1816], ["Ga", 0.0, 0.5, 0.2238], ["Ga", 0.1667, 0.8333, 0.2238], ["Ga", 0.0, 0.0, 0.2238], ["Ga", 0.1667, 0.3333, 0.2238], ["Ga", 0.3333, 0.6667, 0.2238], ["Ga", 0.3333, 0.1667, 0.2238], ["Ga", 0.5, 0.5, 0.2238], ["Ga", 0.6667, 0.8333, 0.2238], ["Ga", 0.5, 0.0, 0.2238], ["Ga", 0.6667, 0.3333, 0.2238], ["Ga", 0.8333, 0.6667, 0.2238], ["Ga", 0.8333, 0.1667, 0.2238], ["N", 0.1667, 0.6667, 0.2376], ["N", 0.3333, 1.0, 0.2376], ["N", 0.1667, 0.1667, 0.2376], ["N", 0.3333, 0.5, 0.2376], ["N", 0.5, 0.8333, 0.2376], ["N", 0.5, 0.3333, 0.2376], ["N", 0.6667, 0.6667, 0.2376], ["N", 0.8333, 1.0, 0.2376], ["N", 0.6667, 0.1667, 0.2376], ["N", 0.8333, 0.5, 0.2376], ["N", 0.0, 0.8333, 0.2376], ["N", 1.0, 0.3333, 0.2376], ["H", 0.3333, 1.0, 0.2596], ["H", 0.1667, 0.1667, 0.2596], ["H", 0.3333, 0.5, 0.2596], ["H", 0.5, 0.8333, 0.2596], ["H", 0.6667, 0.6667, 0.2596], ["H", 0.6667, 0.1667, 0.2596], ["H", 0.8333, 0.5, 0.2596], ["H", 0.0, 0.8333, 0.2596], ["H", 1.0, 0.3333, 0.2596], ["Si", 0.1658, 0.1802, 0.9046], ["Si", 0.859, 0.9387, 0.7499], ["O", 0.292, 0.0232, 0.774], ["O", 0.8776, 0.5912, 0.7556], ["O", 0.9263, 0.3415, 0.9096], ["O", 0.3411, 0.3173, 0.6865], ["O", 0.8776, 0.8334, 0.8371], ["O", 0.7425, 0.6017, 0.8038], ["O", 0.845, 0.9194, 0.9058], ["O", 0.1995, 0.5271, 0.7764], ["Si", 0.4403, 0.1656, 0.7808], ["Si", 0.5782, 0.971, 0.9253], ["O", 0.423, 0.2484, 0.8083], ["Si", 0.8922, 0.1961, 0.926], ["O", 0.7563, 0.0004, 0.7534], ["O", 0.2016, 0.5957, 0.8309], ["Si", 0.7118, 0.8079, 0.9258], ["O", 0.2027, 0.3465, 0.9624], ["O", 0.8643, 0.5093, 0.6976], ["O", 0.9096, 0.1268, 0.7988], ["O", 0.5077, 0.5733, 0.6993], ["Si", 0.2588, 0.6549, 0.7991], ["O", 0.1521, 0.7523, 0.9218], ["O", 0.0194, 0.055, 0.758], ["O", 0.8341, 0.8095, 0.7704], ["O", 0.61, 0.3532, 0.6998], ["O", 0.0245, 0.3413, 0.828], ["Si", 0.7666, 0.0115, 0.6623], ["O", 0.9681, 0.7651, 0.8869], ["O", 0.6967, 0.6645, 0.9118], ["O", 0.3093, 0.3159, 0.9145], ["Si", 0.7727, 0.6438, 0.7698], ["O", 0.9951, 0.3206, 0.6882], ["O", 0.6277, 0.9512, 0.8191], ["O", 0.3776, 0.8599, 0.744], ["O", 0.4243, 0.8286, 0.6896], ["O", 0.2376, 0.8518, 0.8696], ["Si", 0.2537, 0.8727, 0.7621], ["O", 0.142, 0.8207, 0.7348], ["O", 0.0324, 0.0192, 0.9631], ["O", 0.7373, 0.584, 0.8616], ["O", 0.843, 0.6528, 0.9622], ["Si", 0.0486, 0.1282, 0.7885], ["O", 0.4455, 0.7974, 0.8577], ["O", 0.5432, 0.998, 0.9573], ["O", 0.8065, 0.1415, 0.6423], ["O", 0.8711, 0.8106, 0.6312], ["Si", 0.5981, 0.0811, 0.8217], ["O", 0.4672, 0.5031, 0.6449], ["O", 0.6066, 0.703, 0.8347], ["Si", 0.9759, 0.9535, 0.6911], ["O", 0.0232, 0.1781, 0.912], ["O", 0.056, 0.7308, 0.6379], ["O", 0.0892, 0.5626, 0.7213], ["Si", 0.9114, 0.5155, 0.7302], ["O", 0.8961, 0.2013, 0.9601], ["O", 0.6319, 0.8629, 0.6463], ["O", 0.5396, 0.7512, 0.7385], ["O", 0.9888, 0.8178, 0.6828], ["Si", 0.3337, 0.3411, 0.9496], ["Si", 0.8418, 0.5196, 0.9488], ["Si", 0.7408, 0.6787, 0.8341], ["O", 0.8286, 0.5259, 0.9137], ["O", 0.4868, 0.2548, 0.7511], ["Si", 0.1716, 0.4457, 0.8425], ["O", 0.1915, 0.2837, 0.7851], ["O", 0.1963, 0.9062, 0.9642], ["O", 0.4815, 0.4628, 0.9603], ["Si", 0.2826, 0.1551, 0.6801], ["O", 0.6934, 0.3337, 0.648], ["O", 0.7311, 0.37, 0.9614], ["Si", 0.519, 0.211, 0.7188], ["O", 0.2556, 0.4971, 0.6794], ["O", 0.8672, 0.8978, 0.7173], ["O", 0.7348, 0.09, 0.9152], ["O", 0.4254, 0.7238, 0.8015], ["O", 0.1346, 0.2959, 0.6422], ["O", 0.2801, 0.1152, 0.6469], ["O", 0.1527, 0.4149, 0.8761], ["Si", 0.4076, 0.914, 0.8698], ["Si", 0.8025, 0.6317, 0.8941], ["O", 0.1308, 0.0781, 0.6961], ["O", 0.5461, 0.1125, 0.7914], ["Si", 0.4698, 0.8432, 0.6543], ["Si", 0.3928, 0.4735, 0.6755], ["Si", 0.1688, 0.0228, 0.9514], ["O", 0.355, 0.7, 0.6407], ["O", 0.1227, 0.338, 0.7368], ["Si", 0.5217, 0.6009, 0.7335], ["O", 0.0488, 0.4843, 0.6439], ["O", 0.7294, 0.8307, 0.9599], ["Si", 0.1686, 0.6463, 0.9436], ["O", 0.3133, 0.1818, 0.9612], ["O", 0.5757, 0.8239, 0.9186], ["Sn", 0.2461, 0.7585, 0.7095], ["O", 0.7519, 0.2114, 0.8285], ["O", 0.4784, 0.0431, 0.8463], ["O", 0.2974, 0.7078, 0.9645], ["O", 0.905, 0.9981, 0.666], ["Si", 0.2323, 0.4124, 0.7627], ["O", 0.4768, 0.9818, 0.6427], ["O", 0.3865, 0.4814, 0.751], ["O", 0.6444, 0.5794, 0.7476], ["Si", 0.7293, 0.4373, 0.6748], ["Si", 0.0245, 0.3789, 0.72], ["Sn", 0.9367, 0.9668, 0.8688], ["Si", 0.1067, 0.3996, 0.6613], ["Si", 0.0704, 0.4645, 0.8973], ["O", 0.156, 0.1404, 0.8691], ["Si", 0.8864, 0.1896, 0.8287], ["O", 0.1023, 0.0682, 0.8146], ["O", 0.3767, 0.1107, 0.7006], ["O", 0.301, 0.4194, 0.8345], ["Sn", 0.2664, 0.2307, 0.8303], ["O", 0.1811, 0.5372, 0.9227], ["O", 0.8797, 0.0978, 0.8559], ["Si", 0.9264, 0.7334, 0.6534], ["O", 0.2087, 0.7631, 0.7886], ["O", 0.8918, 0.3628, 0.7386], ["O", 0.778, 0.5878, 0.6585], ["O", 0.6953, 0.0039, 0.6922], ["Si", 0.1049, 0.7407, 0.8888], ["O", 0.4667, 0.9691, 0.9015], ["O", 0.5939, 0.1243, 0.7269], ["O", 0.1675, 0.0419, 0.9165], ["Si", 0.5281, 0.7904, 0.8292], ["O", 0.0087, 0.5509, 0.9597], ["O", 0.0499, 0.5799, 0.8791], ["Sn", 0.5928, 0.9468, 0.7286]]}, "definitions": "The barrier for holes is the channel's valence edge less the insulator's, and that for electrons is the insulator's conduction edge less the channel's. By our own rule, the glass's valence edge passes over one filled level for every 20 anions, which in oxides usually puts it 0.2 to 0.7 eV under the highest, and with nitrogen can put it further. Its conduction edge passes over up to as many empty levels that are spread over fewer than ten atoms.", "notes_on_the_results": {"why_null": "Most of this design's stacks have no gap, so charge can cross their interfaces and pin the line-up. The mean barriers are left null, as are those of each stack with no gap."}, "run_times": ["r²SCAN and HSE06 on the channel's crystal (4 atoms): 11 s on 16 vCPUs (Intel Xeon).", "melt, quench and vibrations of the glass with PET-MAD, 6 runs (117 atoms): 1,488 to 1,783 s each on 4 vCPUs (Intel Xeon).", "r²SCAN relaxation of the glass in the DFT code, 6 runs (117 atoms): 205 to 580 s each on 16 vCPUs (AMD EPYC, Intel Xeon).", "levels of the glass in the DFT code, once with HSE06 and twice with dielectric-dependent PBE0, 6 runs (117 atoms): 222 to 464 s each on 16 vCPUs (AMD EPYC).", "melt and quench of the insulator on the channel with PET-MAD, 10 runs (297 atoms): 711 to 2,022 s each on 16 vCPUs (AMD EPYC, Intel Xeon).", "r²SCAN relaxation of the stack in the DFT code, 10 runs (387 atoms): 517 to 1,446 s each on 16 vCPUs (AMD EPYC, Intel Xeon)."]}